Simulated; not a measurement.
{"property": "capture of carriers at a defect's level", "host": "4H-SiC", "formula": "SiC", "space_group": "P6_3mc", "defect": "N on a site of C next to a vacancy of Si", "symbol": "N_C–v_Si", "level": "(0/-1)", "lies_on": "the hexagonal site of C and the quasi-cubic site of Si", "series": ["Capture at the levels of N_C–v_Si in 4H-SiC", "Capture at the (0/-1) level of N_C in 4H-SiC, alone and with a neighbouring defect", "Capture at the (0/-1) level of v_Si in 4H-SiC, alone and with a neighbouring defect"], "method": "Every value is calculated by DFT, and not measured, in our plane-wave PAW DFT code. Each is under its method's name: the screened hybrid HSE06; DD-r²SCAN, which is r²SCAN with a share of 1/ε∞ = 0.151 of unscreened exact exchange; the middle-range hybrid HISS; or plain r²SCAN, whose gap is too narrow. The cell has 160 sites, on r²SCAN's lattice, with a shifted 2×2×2 k-mesh and smooth cutoffs centred on 480 eV (HSE06 and HISS) and 510 eV (DD-r²SCAN and r²SCAN). Each charge's start came from a search of many sites, shapes and spins in r²SCAN and HSE06, on an earlier build. HSE06 relaxed those starts. To find two states that a downhill path joins, one charge's structure is then given the other charge and relaxed. Each method relaxed both states at those spins, and followed each along the line through the minima, with closed shells kept unpolarised. Lower electronic states were searched for at both minima's structures, and not at the other points. The points take a looser SCF tolerance than the default, which moved a test's energy by under 0.2 meV. Where the carrier leaves its orbital on the defect, the difference of the two curves is extended as a straight line. Levels have Kumagai and Oba's correction (Phys. Rev. B 89, 195205), and count from that method's own band edges. The ions beyond the cell are added, as a second vibration that a point charge displaces, to the relaxation energies, Huang–Rhys factors, light, barriers and cross-sections. Cross-sections follow Alkauskas, Yan and Van de Walle (Phys. Rev. B 90, 075202), on each method's anharmonic curves. All take HSE06's electron–phonon coupling with the bands within 26 meV of the edge, uncorrected for the cell's charge, and a point charge's Sommerfeld factor at HSE06's harmonic mean mass. That analysis is by our own code. There is no spin–orbit coupling, dispersion term, vibrational entropy or narrowing of the gap by vibrations.", "lab_check": {"result": "This kind missed most of the marks that were set before it was compared with measurements. Only its levels passed. The figures are HSE06's, mostly for Si, Ge and GaN, and no gate oxide or silicon nitride was checked.", "levels": "Passed in HSE06 and DD-r²SCAN, and missed in the other two. 55 of 57 were found, and missed by 0.13 eV on average (10% of the gap), and by up to 0.67. DD-r²SCAN's missed by 0.13, HISS's by 0.18 and r²SCAN's by 0.28. Differences within a host missed by 0.14 eV, which is 90% of their mean size, though those over 0.2 eV had the right sign in 93% of pairs. The only three in oxides (Ga₂O₃ and ZnO) were all about 0.4 eV too shallow (34 to 71% of their depth). HSE06's gaps of GaN and AlN are 8% too narrow, and the other hybrids' 5 to 16% too wide. Oxides' gaps may be further off.", "relaxation_energies": "Missed. 20 were too large by 0.17 eV on average (53% of the measured mean), as an offset and not a factor, and the other hybrids' were larger still. In GaN about 0.07 eV of that comes from how the measured ones are defined. Changes within a host were good to 28%, and those over 0.1 eV had the right sign in 96% of pairs. Ten phonon energies were 37% too low, largely as they leave out the ions beyond the cell.", "light": "Missed. All 16 energies were too low, by 0.45 eV on average (17%; DD-r²SCAN's missed by 12% and HISS's by 11%) and by up to 1.3 in ZnO, though changes over 0.2 eV within a host all had the right sign. Ten widths in GaN were within 11% on average, but their order was unreliable.", "cross_sections": "Missed badly. 30 of 44 got a value. The 16 that release under three times their relaxation energy were off by a median factor of 10, and by up to 10⁵. The other 14 were off by a median factor of about 6,000, and by up to 10¹⁰ or more, nearly all too low, as were all 7 at attractive centres.", "barriers": "Missed. The cross-sections' own had a value for only 11, which missed by 0.02 eV on average, or as much as their size. Of the 16 classical barriers on the curves, 8 were under 0.1 eV, and the rest were 0.12 to 2.3 eV. So a high barrier or a small cross-section here doesn't show that the real capture is slow."}, "known_error": "A random sample, of 69 levels of 25 defects, was repeated in HSE06 in a cell about twice as large, at one k-point. In gaps over 2 eV the levels moved by 0.3% of the gap on average, the relaxation energies by 1.5% of their mean and the barriers by 5% of theirs. In narrower gaps those were 1.3%, 7% and 27%, the last mostly in a few cases. Cross-sections typically moved under twofold, but at worst by over 10⁵ (in Ge). By the later, fuller set of those repeats, about one in nine distances between the minima, and one in seven Huang–Rhys factors, moved by 10% or more. Searching 26 crossings in all coordinates changed their barriers by about 20% of their mean, and lowered 5 by over 0.1 eV. In a small cell, VASP's HSE06 repeated 172 sums of the two relaxation energies to 0.3% of their mean in the wider gaps, and to 0.5% in the narrower. In one more it ended in another electronic state, and was 55% higher. A barrier that rests on an extended curve is rough. Searching 61 defects again, with three times the random moves, found a lower state at 7 of their 183 stable charges (4%).", "definitions": "Q is the mass-weighted distance along the straight line from the higher charge's minimum (x = 0) to the lower's (x = 1). A charge's relaxation energy is its energy at the other's structure above its own minimum. Its phonon energy is from the cell's curvature along Q about that minimum, and its Huang–Rhys factor counts the phonons in its relaxation. A barrier on the curves is the least classical energy at which the two states meet, with the carrier at its band's edge. Tunnelling or a crossing off the line can make a real activation energy far lower, and a repulsive centre's field adds to it. Marcus's is (released − λ)²/4λ, for the mean relaxation energy λ, where the two are within twofold. A capture is inverted if it releases more than the final charge's relaxation energy. Light's energies are vertical ones, between the level and that band's edge. They're given where they lie in the gap and both charges keep the carrier on the defect, and don't show that it glows. A width is at half height, for a Gaussian. It takes one vibration along the line for all those in the cell, and so is narrower than they would give wherever soft and stiff ones both take part. A cross-section is for direct capture by many phonons alone, into one final structure, and is the coefficient over √(3kT/m), with the density-of-states mass. It leaves out capture through excited or hydrogen-like states, other vibrations, Auger capture and light, so a real one can be far larger. The carrier is taken to be in its band, though many oxides trap holes by themselves. A host's atom between the sites, with an empty site beside it, has sometimes just swung aside by about 1 Å, with its bonds whole. A small v is a vacancy.", "notes_with_values_in_HSE06_unless_they_name_another_method": ["Some of these results are doubtful; see the notes after them."], "band_gap_eV": {"HSE06": 3.14, "DD-r²SCAN": 3.5, "HISS": 3.68, "r²SCAN": 2.61}, "level_above_valence_band_eV": {"HSE06": 1.45, "DD-r²SCAN": 1.66, "HISS": 1.93, "r²SCAN": 1.03}, "distance_between_the_minima_u½Å": {"HSE06": 0.69, "DD-r²SCAN": 0.72, "HISS": 0.82, "r²SCAN": 0.62}, "longest_move_of_an_atom_Å": {"HSE06": 0.07, "DD-r²SCAN": 0.08, "HISS": 0.1, "r²SCAN": 0.06}, "part_of_each_relaxation_energy_from_ions_beyond_the_cell_eV": 0.09, "states": [{"charge": 0, "net_spin_μB": 1, "structure_in_HSE06": "One N lies on a 4-fold site of C, with 3 Si at 1.77 Å. A 4-fold site of Si is empty, 2.14 Å from the N.", "relaxation_energy_eV": {"HSE06": 0.27, "DD-r²SCAN": 0.3, "HISS": 0.4, "r²SCAN": 0.24}, "phonon_energy_meV": {"HSE06": 56, "DD-r²SCAN": 59, "HISS": 62, "r²SCAN": 58}, "Huang_Rhys_factor": {"HSE06": 4.0, "DD-r²SCAN": 4.3, "HISS": 5.7, "r²SCAN": 3.4}}, {"charge": -1, "net_spin_μB": 2, "structure_in_HSE06": "One N lies 0.30 Å from a 4-fold site of C, with 3 Si at 1.76 to 1.77 Å. A 4-fold site of Si is empty, 2.18 Å from the N.", "relaxation_energy_eV": {"HSE06": 0.26, "DD-r²SCAN": 0.28, "r²SCAN": 0.24}, "phonon_energy_meV": {"HSE06": 55, "DD-r²SCAN": 56, "HISS": 58, "r²SCAN": 58}, "Huang_Rhys_factor": {"HSE06": 3.9, "DD-r²SCAN": 4.1, "HISS": 4.7, "r²SCAN": 3.4}}], "electron_capture": {"reaction": "N_C–v_Si(0) + e⁻ → N_C–v_Si(-1)", "centre": "neutral", "energy_released_eV": {"HSE06": 1.69, "DD-r²SCAN": 1.84, "HISS": 1.75, "r²SCAN": 1.57}, "barrier_rests_on_an_extended_curve_in": "HISS", "barrier_on_the_curves_eV": {"DD-r²SCAN": "over 2.5", "HISS": "0.6 to 1.7, by whether the extension is straight or follows the carrier's eigenvalue"}, "Marcus's_barrier_eV": {"HSE06": 1.91, "DD-r²SCAN": 2.1, "HISS": 1.34, "r²SCAN": 1.82}, "emitted_light_eV": {"HSE06": 1.43, "DD-r²SCAN": 1.57, "HISS": 1.43, "r²SCAN": 1.33}, "its_width_at_0_K_eV": {"HSE06": 0.33, "DD-r²SCAN": 0.33, "r²SCAN": 0.33}, "absorbed_light_that_frees_the_carrier_eV": {"HSE06": 1.96, "DD-r²SCAN": 2.14, "HISS": 2.15, "r²SCAN": 1.82}, "doubts_on_the_cross_section": "In HSE06 the capture releases over three times its relaxation energy, where one vibration gives far too little, and other routes usually take over. The coupling is that of one of several orbitals of nearly the same energy, so the carrier's own may differ.", "direct_multiphonon_cross_section_at_300_K_cm²": {"HSE06": "under 1e-24", "DD-r²SCAN": "under 1e-24", "r²SCAN": "under 1e-24"}, "in_HSE06": {"coupling_eV_per_u½Å": 0.0027, "coupling_taken_at": "N_C–v_Si(-1)", "Sommerfeld_factor_at_300_K": 1.0}}, "hole_capture": {"reaction": "N_C–v_Si(-1) + h⁺ → N_C–v_Si(0)", "centre": "attractive", "energy_released_eV": {"HSE06": 1.45, "DD-r²SCAN": 1.66, "HISS": 1.93, "r²SCAN": 1.03}, "Marcus's_barrier_eV": {"HSE06": 1.31, "DD-r²SCAN": 1.64, "HISS": 1.72, "r²SCAN": 0.64}, "emitted_light_eV": {"HSE06": 1.18, "DD-r²SCAN": 1.36, "HISS": 1.53, "r²SCAN": 0.79}, "its_width_at_0_K_eV": {"HSE06": 0.34, "DD-r²SCAN": 0.36, "HISS": 0.42, "r²SCAN": 0.33}, "absorbed_light_that_frees_the_carrier_eV": {"HSE06": 1.71, "DD-r²SCAN": 1.94, "HISS": 2.25, "r²SCAN": 1.28}, "doubts_on_the_cross_section": "In HSE06 the capture releases over three times its relaxation energy, where one vibration gives far too little, and other routes usually take over. With the coupling at N_C–v_Si(-1) instead, HSE06 gives 7.1e-20 cm². An attractive centre often captures much faster through its hydrogen-like states.", "direct_multiphonon_cross_section_at_300_K_cm²": {"HSE06": 2.6e-21, "DD-r²SCAN": 2.9e-22, "HISS": 1.2e-22, "r²SCAN": 1.3e-18}, "its_range_among_the_hybrids_in_decades": 1.3, "in_HSE06": {"coupling_eV_per_u½Å": 0.0086, "coupling_taken_at": "N_C–v_Si(0)", "Sommerfeld_factor_at_300_K": 13.0, "coefficient_at_300_K_cm³_per_s": 2.4e-14, "cross_section_cm²": {"150 K": 2.8e-21, "450 K": 4.7e-21}, "its_activation_energy_near_300_K_eV": 0.02}}, "agreement_between_methods": {"the_level_lies": {"in the gap's lower half": "HSE06, DD-r²SCAN and r²SCAN", "in the gap's upper half": "HISS"}, "the_lower_barrier_on_the_curves_is": {"the hole's": "HSE06, DD-r²SCAN and r²SCAN"}, "the_electron's_capture_is": {"inverted": "HSE06, DD-r²SCAN, HISS and r²SCAN"}, "the_hole's_capture_is": {"inverted": "HSE06, DD-r²SCAN, HISS and r²SCAN"}, "range_of_λ_among_the_hybrids_as_percent_of_its_mean": 31}, "atoms_in_HSE06": {"bonds_and_near_distances_that_change_most_Å_from_0_to_-1": ["C2–C1 3.401 → 3.307", "C1–C3 3.402 → 3.308", "C2–C3 3.436 → 3.351", "Si9–C1 1.845 → 1.819", "Si5–C1 1.850 → 1.825", "Si4–C1 1.850 → 1.825", "Si7–C2 1.839 → 1.823", "Si8–C3 1.840 → 1.823", "Si6–C2 1.853 → 1.837"], "shortest_distances_between_a_vacancy's_neighbours_Å": ["C–C 3.40 → 3.31 (3.08 in the perfect crystal)", "C–C 3.40 → 3.31 (3.08 in the perfect crystal)", "C–C 3.44 → 3.35 (3.08 in the perfect crystal)", "C–N 3.46 → 3.44 (3.08 in the perfect crystal)", "C–N 3.47 → 3.47 (3.08 in the perfect crystal)", "C–N 3.47 → 3.47 (3.08 in the perfect crystal)"], "columns": "atom | place at x = 0, in Å from the defect's middle | move to x = 1, in Å | moments at x = 0 and 1, in μB | Bader charges likewise", "nearest_atoms": ["N1 | 0.88 0.51 -0.36 | 0.03 0.02 -0.02 | 0.01 0.00 | -2.35 -2.36", "Si1 | 0.69 0.40 -2.12 | 0.00 0.00 0.00 | 0.00 0.00 | 2.93 2.93", "Si2 | 2.19 -0.47 0.32 | 0.00 0.00 0.00 | 0.00 0.00 | 2.94 2.94", "Si3 | 0.69 2.13 0.32 | 0.00 0.00 0.00 | 0.00 0.00 | 2.94 2.94", "C1 | -0.89 -0.52 2.44 | 0.00 0.00 -0.07 | -0.54 0.35 | -2.24 -2.49", "C2 | -2.60 0.48 -0.33 | 0.04 -0.03 0.01 | 0.58 0.47 | -2.24 -2.38", "C3 | -0.88 -2.49 -0.33 | -0.01 0.04 0.01 | 0.58 0.47 | -2.24 -2.38", "Si4 | -0.88 1.29 2.87 | 0.00 -0.04 -0.02 | -0.05 0.03 | 2.87 2.86", "Si5 | 0.68 -1.40 2.87 | -0.04 0.02 -0.02 | -0.05 0.03 | 2.87 2.86", "Si6 | -2.42 0.39 -2.17 | 0.01 -0.01 0.03 | 0.06 0.05 | 2.87 2.86", "Si7 | -3.97 -0.52 0.37 | 0.02 0.01 -0.01 | 0.05 0.04 | 2.88 2.88", "Si8 | -2.44 -3.18 0.37 | 0.02 0.02 -0.01 | 0.05 0.04 | 2.88 2.88", "Si9 | -2.44 -1.41 2.88 | 0.03 0.02 -0.02 | -0.04 0.03 | 2.87 2.87"]}, "curves_in_HSE06": {"columns": "x | Q in u½Å | the cell's energy in eV above its own minimum, of N_C–v_Si(0) | of N_C–v_Si(-1). Brackets mark a point that the curve leaves out, as one charge's electrons are changing their state there or before it, and a dash one that wasn't obtained.", "points": ["-3.79 | -2.63 | 2.595 | 3.916", "-2.78 | -1.93 | 1.398 | 2.453", "-1.82 | -1.26 | 0.600 | 1.375", "-0.88 | -0.61 | 0.140 | 0.615", "0.00 | 0.00 | 0.000 | 0.175", "0.25 | 0.17 | 0.011 | 0.098", "0.50 | 0.35 | 0.045 | 0.044", "0.75 | 0.52 | 0.102 | 0.011", "1.00 | 0.69 | 0.180 | 0.000", "1.89 | 1.31 | 0.637 | 0.141", "2.84 | 1.97 | 1.421 | 0.600", "3.80 | 2.64 | 2.511 | 1.399", "4.82 | 3.35 | (3.927) | 2.597"]}, "host_crystal": {"primitive_cell_Å": ["3.0779 0.0000 0.0000", "-1.5390 2.6655 0.0000", "0.0000 0.0000 10.0772"], "supercell_matrix": [[0, 4, 0], [2, -1, -1], [-5, -2, 0]], "nearest_image_Å": 12.3, "means_over_directions_in_r²SCAN": {"optical_permittivity": 6.64, "static_permittivity": 10.0, "mean_longitudinal_optical_phonon_meV": 121}, "masses_of_one_band_and_valley_in_HSE06": {"electron": {"density_of_states": 0.35, "harmonic_mean": 0.34}, "hole": {"density_of_states": 1.6, "harmonic_mean": 0.68}}}, "notes_on_the_results": {"notes_with_values_in_HSE06_unless_they_name_another_method": ["N_C–v_Si(0) has opposed moments, and may be a broken-symmetry stand-in for its true spin state.", "In HISS N_C–v_Si(-1) changes its electronic state on the way to the conduction band, probably as its remaining hole hops to the carrier's atom. Its curve is extended from before that change."]}, "run_times": ["HSE06 relaxation and search for lower electronic states in our DFT code, 3 runs (159 atoms): 26 to 31 s each on one H100.", "HSE06 in our DFT code: both charges' relaxations, the points of both curves, and the searches for lower electronic states (159 atoms): 248 s on one H100.", "HSE06 relaxation of the perfect supercell, and band edges in the primitive cell, in our DFT code (160 atoms): 14 s on one H200.", "HSE06 electron–phonon couplings with the band edges in our DFT code (159 atoms): 181 s on one H100.", "DD-r²SCAN in our DFT code: both charges' relaxations, the points of both curves, and the searches for lower electronic states (159 atoms): 362 s on one H100.", "DD-r²SCAN relaxation of the perfect supercell, and band edges in the primitive cell, in our DFT code (160 atoms): 15 s on one H200.", "HISS in our DFT code: both charges' relaxations, the points of both curves, and the searches for lower electronic states (159 atoms): 322 s on one H100.", "HISS relaxation of the perfect supercell, and band edges in the primitive cell, in our DFT code (160 atoms): 38 s on one H200.", "r²SCAN in our DFT code: both charges' relaxations, the points of both curves, and the searches for lower electronic states (159 atoms): 1,511 s on 32 vCPUs (AMD EPYC 9755).", "r²SCAN relaxation of the perfect supercell, and band edges in the primitive cell, in our DFT code (160 atoms): 17 s on 32 vCPUs (AMD EPYC)."]}